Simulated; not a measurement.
{"formula": "Li(NH3)B3H8", "space_group": "Cc", "property": "relaxed structure and formation energy", "method": {"name": "r²SCAN+rVV10", "program": "dft", "known_error": "On molecular and organic crystals with hydrogen in our tests, none with a Hubbard U, it put 14 formation energies 0.1 eV per atom below their measured enthalpies, and made volumes 5% too small, on average. Its competing phases and elements may have used one too. Put on one zero, their energies agreed within 0.13 meV per atom in nine of ten, but about one magnetic run in fifty ended in another state."}, "notes": ["DFT took every step of the relaxation. No distortion of lower symmetry was looked for, except any that an order of spins or orbitals brings, so the crystal may be unstable against one.", "The hull is built from a list of measured and predicted phases of these elements, in the same method. Most of those were relaxed by a learned potential and then loosely by DFT, which in a few left the potential's cell as it was.", "The formation energy leaves out zero-point energy, which matters with so much hydrogen, and in our tests those of compounds rich in N–H bonds lay 0.06 to 0.19 eV per atom below their measured enthalpies.", "A label such as B1 counts that element's sites, in the structure's order.", "The formation energy is relative to bcc Li, α-rhombohedral B, N₂ molecules and H₂ molecules.", "The gap in r²SCAN+rVV10 is typically 20 to 30% too narrow, by our tests."], "values": {"formation_energy_eV_per_atom": -0.269, "energy_above_hull_meV_per_atom": 78, "cohesive_energy_eV_per_atom": 3.46, "band_gap_eV": 6.54, "gap_is_direct": false, "least_direct_gap_eV": 6.57, "density_g_per_cm3": 0.8, "volume_Å3_per_atom": 8.42, "magnetic_order": "none", "dimensions_of_bonding": 1, "is_polar": true, "nearest_neighbours_Å": {"N–H": 1.02, "B–H": 1.2, "Li–H": 1.86}, "neighbours": {"Li": "4 H at 1.86 to 1.92 Å and 1 N at 1.99 Å", "B1": "4 H (2 at 1.20 and 2 at 1.43 Å) and 2 B at 1.80 Å (B–B–B 59°)", "B2 and B3": "3 H at 1.21 to 1.26 Å and 2 B at 1.78 to 1.80 Å (B–B–B 60 to 61°)", "N": "3 H at 1.02 Å and 1 Li at 1.99 Å", "H1 and H2": "1 B at 1.20 Å", "H3, H9 and H11": "1 N at 1.02 Å", "H4, H5, H7 and H8": "1 B at 1.21 Å and 1 Li at 1.86 to 1.92 Å", "H6 and H10": "2 B (1 at 1.26 and 1 at 1.43 Å) (84° apart)"}, "lowest_mixture_of_other_formulas": [{"formula": "H2", "space_group": "I4/mmm", "share_of_atoms": 0.412, "formation_energy_eV_per_atom": -0.004, "structure_is_from": "the Materials Project"}, {"formula": "LiBH4", "space_group": "Pnma", "share_of_atoms": 0.3, "formation_energy_eV_per_atom": -0.374, "structure_is_from": "the Materials Project"}, {"formula": "Li2B12H12", "space_group": "Pa-3", "share_of_atoms": 0.163, "formation_energy_eV_per_atom": -0.345}, {"formula": "BN", "space_group": "P6_3/mmc", "share_of_atoms": 0.125, "formation_energy_eV_per_atom": -1.409, "structure_is_from": "the Materials Project"}], "energy_above_that_mixture_meV_per_atom": 78}, "measured": ["Measured at 200 K: a = 8.813 Å, b = 8.863 Å, c = 8.208 Å and β = 110.10° (Zheng et al., Chemical Communications, 2018; COD 7122669). The relaxed volume is 10.6% smaller. In the measured cell, the relaxed fractional coordinates put every atom but H within 0.10 Å of its measured place, and every H within 0.73 Å. A measured place of H is often rough, above all where it was found with X-rays, which hardly see H and put it too near the atom that it is bonded to.", "Measured: volume 9.41 Å³/atom (200 K, diffraction)."], "structure": {"cell": {"a": 8.288, "b": 8.709, "c": 7.927, "beta": 109.76}, "sites": [["Li", "4a", 0, 0.1104, 0], ["B", "4a", 0.0521, 0.2383, 0.6235], ["B", "4a", 0.1317, 0.0704, 0.7589], ["B", "4a", 0.4072, 0.4011, 0.1602], ["N", "4a", 0.477, 0.1698, 0.5581], ["H", "4a", 0.065, 0.2408, 0.4767], ["H", "4a", 0.067, 0.3591, 0.6999], ["H", "4a", -0.0022, 0.3496, 0.1901], ["H", "4a", 0.1864, 0.0414, 0.2055], ["H", "4a", 0.1858, 0.0771, 0.9204], ["H", "4a", 0.2177, 0.1772, 0.7226], ["H", "4a", 0.332, 0.5063, 0.5473], ["H", "4a", 0.3339, 0.382, 0.2667], ["H", "4a", 0.3604, 0.1234, 0.4909], ["H", "4a", 0.3703, 0.2771, 0.0727], ["H", "4a", 0.5637, 0.1026, 0.528]], "relaxed_in": "r²SCAN+rVV10", "before_relaxation": {"source": "a measured one from the Crystallography Open Database", "space_group": "Cc", "cell": {"a": 8.813, "b": 8.863, "c": 8.208, "beta": 110.1}, "sites": [["Li", "4a", 0, 0.1057, 0], ["B", "4a", 0.0492, 0.2325, 0.6188], ["B", "4a", 0.1333, 0.0734, 0.7518], ["B", "4a", 0.414, 0.4024, 0.1542], ["N", "4a", 0.4863, 0.1776, 0.5511], ["H", "4a", 0.0584, 0.2185, 0.4743], ["H", "4a", 0.0611, 0.3519, 0.6649], ["H", "4a", 0.0682, 0.3499, 0.1569], ["H", "4a", 0.1609, 0.0349, 0.2117], ["H", "4a", 0.1612, 0.1015, 0.9103], ["H", "4a", 0.1827, 0.1681, 0.7133], ["H", "4a", 0.3679, 0.4974, 0.5814], ["H", "4a", 0.3724, 0.3667, 0.2819], ["H", "4a", 0.3903, 0.1525, 0.5738], ["H", "4a", 0.3982, 0.3006, 0.0867], ["H", "4a", 0.4926, 0.0978, 0.4757]]}}, "notes_on_the_results": {"notes": ["Its volume ends 11% smaller than in the measured structure from which it began. The calculation leaves out thermal and zero-point expansion.", "The strongest bonds, judged by their lengths, form chains, and the shortest contact between those is H–H at 2.21 Å. Between atoms other than H it is B–N at 3.44 Å.", "No moments survive from a start with parallel spins.", "The band gap is indirect, from the zone-boundary point k = (0.5, 0.5, −0.5) to the zone-boundary point k = (0.5, 0.5, 0). The least direct gap lies at the zone-boundary point k = (0.5, 0.5, 0). Here k is in the reciprocal axes of the conventional cell."]}, "run_times": {"relaxation_and_ground_state": ["The learned potential PET-MAD, first guess at the structure, which DFT may not use (32 atoms): 16 s on 4 vCPUs (Intel Xeon).", "r²SCAN+rVV10 single point, 2 runs (32 atoms, 32 k-points, spin-polarised): 7 to 9 s each on 16 vCPUs (AMD EPYC).", "r²SCAN+rVV10 relaxation, 6 runs (32 atoms): from 7 s (30 k-points, 2 steps) to 28 s (45 k-points, 10 steps) on 16 vCPUs, summing to 97 s.", "r²SCAN+rVV10 single point with band energies, 2 runs (32 atoms, 45 k-points): 10 s (bands at 54 k-points) and 12 s (bands at 106 k-points) on 16 vCPUs (AMD EPYC).", "Together these used 37 vCPU-minutes."]}}